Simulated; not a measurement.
{"formula": "YIr2Ga2", "space_group": "I4/mmm", "property": "relaxed structure and formation energy", "method": {"name": "r²SCAN", "program": "dft", "known_error": "On alloys and other crystals with few anions or none in our tests, it missed measured formation enthalpies by 0.05 eV per atom and volumes by 1.5% on average. Its competing phases and elements may have used any of our builds. Put on one zero, their energies agreed within 0.13 meV per atom in nine of ten, but about one magnetic run in fifty ended in another state."}, "notes": ["A learned potential took the relaxation's first steps, and DFT finished it. No distortion of lower symmetry was looked for, except any that an order of spins or orbitals brings, so the crystal may be unstable against one.", "The values with spin–orbit coupling rest on a further run, with no atom moved. All the others leave it out.", "The hull is built from a list of measured and predicted phases of these elements, in the same method. Most of those were relaxed by a learned potential and then loosely by DFT, which in a few left the potential's cell as it was.", "In our tests the cohesive energies of 22 transition metals missed by 0.4 eV per atom on average, and a compound carries its elements' errors in proportion.", "The states at the Fermi level are averaged over about 0.1 eV.", "The formation energy is relative to hcp Y (ferromagnetic in r²SCAN, unlike the real metal; the moments lower that metal by about 40 meV per Y atom), fcc Ir and α-Ga."], "values": {"formation_energy_eV_per_atom": -0.723, "energy_above_hull_meV_per_atom": 90, "cohesive_energy_eV_per_atom": 5.53, "band_gap_eV": 0.0, "states_at_fermi_level_per_eV_per_atom": 0.63, "unenhanced_sommerfeld_coefficient_mJ_per_K2_per_mol_of_atoms": 1.47, "density_g_per_cm3": 11.25, "volume_Å3_per_atom": 18.1, "magnetic_order": "none", "formation_energy_with_spin_orbit_eV_per_atom": -0.717, "band_gap_with_spin_orbit_eV": 0.0, "states_at_fermi_level_with_spin_orbit_per_eV_per_atom": 0.6, "dimensions_of_bonding": 3, "is_polar": false, "nearest_neighbours_Å": {"Ir–Ga": 2.53, "Y–Ir": 3.12}, "neighbours": {"Y": "8 Ir at 3.12 Å and 8 Ga at 3.44 Å", "Ir": "4 Ga at 2.53 Å, 1 Ir at 2.53 Å and 4 Y at 3.12 Å", "Ga": "4 Ir at 2.53 Å, 4 Ga at 2.85 Å and 4 Y at 3.44 Å [distorted cuboctahedron]"}, "lowest_mixture_of_other_formulas": [{"formula": "Y4Ir9Ga5", "space_group": "R-3m", "share_of_atoms": 0.48, "formation_energy_eV_per_atom": -0.817, "structure_is_from": "our own calculations"}, {"formula": "Y2Ir3Ga5", "space_group": "Ibam", "share_of_atoms": 0.467, "formation_energy_eV_per_atom": -0.843, "structure_is_from": "Alexandria"}, {"formula": "Ir3Ga5", "space_group": "P-4n2", "share_of_atoms": 0.053, "formation_energy_eV_per_atom": -0.517, "structure_is_from": "the Materials Project"}], "energy_above_that_mixture_meV_per_atom": 90}, "structure": {"cell": {"a": 4.027, "c": 11.161}, "sites": [["Y", "2a", 0, 0, 0], ["Ir", "4e", 0, 0, 0.3868], ["Ga", "4d", 0, 0.5, 0.25]], "relaxed_in": "r²SCAN", "before_relaxation": {"source": "a calculated one from the Alexandria database", "space_group": "I4/mmm", "cell": {"a": 3.996, "c": 11.575}, "sites": [["Y", "2a", 0, 0, 0], ["Ir", "4e", 0, 0, 0.388], ["Ga", "4d", 0, 0.5, 0.25]]}}, "notes_on_the_results": {"notes": ["Another structure of this formula, one from OQMD in space group P4/nmm, lies 85 meV per atom below the crystal. That structure has a formation energy of −0.808 eV per atom and 17.9 Å³ per atom, and is listed with 10 atoms in its primitive cell. On its own mesh of k-points, that structure's gap is zero in r²SCAN.", "No lower state came from starting with parallel or opposed spins."]}, "run_times": {"relaxation_and_ground_state": ["The learned potential PET-MAD, first guess at the structure, which DFT may not use (5 atoms): 24 s on 4 vCPUs (Intel Xeon).", "r²SCAN single point, 12 runs: from 6 s (5 atoms, 400 k-points, light settings) to 28 s (10 atoms, 200 k-points, spin-polarised, light settings) on 4 vCPUs (Intel Xeon), summing to 3.1 min.", "r²SCAN relaxation (5 atoms, 400 k-points, 6 steps): 14 s on 4 vCPUs (Intel Xeon).", "r²SCAN single point with band energies (5 atoms, 512 k-points, bands at 210 k-points): 14 s on 4 vCPUs (Intel Xeon).", "r²SCAN single point with density of states (5 atoms, 243 k-points, 1,944-point k-mesh for the density of states): 9 s on 4 vCPUs (Intel Xeon).", "r²SCAN+SOC single point with density of states (5 atoms, 243 k-points, 1,944-point k-mesh for the density of states): 9 s on 16 vCPUs (Intel Xeon).", "Together these used 19 vCPU-minutes."]}}